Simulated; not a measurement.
{"material": "Pt(001) on Nb₂O₅(111) (B-type pentoxide structure)", "family": "metal films on oxides and halides", "design": {"metal": "Pt(001)", "substrate": "Nb2O5(111)"}, "interface": "Pt(001) on Nb₂O₅(111) (B-type pentoxide structure)", "metal_structure": "fcc", "model": "A clean film on a clean face, at 0 K. It is strained to a common cell with at least six of its atoms to a layer, and never to a smaller one or a multiple of that, even where the two lattices match, so it usually meets the face at many different sites. The work of adhesion is the work to part them, or twice the metal's surface energy if that is less. The contact angle follows from it by the Young–Dupré equation.", "method": "r²SCAN+rVV10 with PAW at 450 eV, in the DFT code. The learned potential PET-MAD searched for the face's reconstruction and the film's placing, and DFT relaxed the lowest that it found, with the ceramic's lower half held and the film's outer layers rigid. There is no dipole correction. Each material's crystal and surface energy, and an insulator's band edges, were calculated once beforehand, and aren't among this design's timed runs.", "check_against_measurements": {"summary": "The work of adhesion was compared with published wetting, mostly read at second hand (Harding 1970, Ogino 1973, Li 1992, Gladkikh 2015, and others). Nearly all is of liquid drops, whose works were divided by 0.78, the median ratio of the liquids' measured tensions to the calculated surface energies. On 46 pairs, changes were 0.73 J/m² off, against 0.84 for predicting none, but changes of substrate alone were no better than predicting none, and Fe, Co and Ni on silica came out about 1 J/m² too low. So the least change is supported only for a change of metal. A single contact angle, fitted to all pairs, does better, at 0.60. Pairs that reacted in the laboratory were left out, though some are allowed here, such as Ti on MgO. The angle was not scored, and the height and the barrier are unchecked. Three pairs that were found later, on Y₂O₃ and BaTiO₃, were missed by 0.4 to 0.6 J/m², and leave those figures nearly as they are. Only 16 of the listed crystals were compared, so the rest are unchecked, as are films of Sb, Bi and compounds.", "properties": {"work of adhesion": {"bar": "missed, with an error in a change of 0.73 J/m² where at most 0.45 was allowed, and 73% of signs right where 80% were needed", "least_change_taken_as_resolved": "0.8 J/m²"}}, "failed": {"a work of adhesion's change between two substrates": "an error in a change of 0.68 J/m², against a bar of 0.45 and 0.60 for predicting no change"}}, "warnings": ["There is no Hubbard U, and no spin unless the metal is a magnet, so electrons that pass to the oxide's cations are poorly described."], "work_of_adhesion_J_per_m2": 1.07, "work_to_part_J_per_m2": 1.07, "work_to_part_before_sides_relax_J_per_m2": 1.75, "work_to_part_by_PET_MAD_J_per_m2": 0.59, "given_back_as_sides_relax_J_per_m2": {"film": 0.13, "ceramic": 0.56}, "contact_angle_degrees": 125, "metal_surface_energy_J_per_m2": 2.5, "ceramic_surface_energy_mean_of_both_faces_J_per_m2": 0.99, "first_layer_above_highest_ceramic_atom_angstrom": 1.8, "first_layer_to_nearest_ceramic_atom": {"Pt–O": {"least_angstrom": 2.0, "mean_angstrom": 2.53, "film_atoms": 13, "film_atoms_near_the_least": 6, "near_means_within_angstrom": 0.35}, "Pt–Nb": {"least_angstrom": 2.55, "mean_angstrom": 3.28, "film_atoms": 13, "film_atoms_near_the_least": 3, "near_means_within_angstrom": 0.35}}, "in_the_top_angstrom_of_a_cell_of_the_bare_face": "5 O and 2 Nb", "area_angstrom2": 100.8, "film_principal_strains": [0.0507, -0.0426], "angle_as_laid_between_film_shortest_in_plane_bond_and_face_shortest_repeat_degrees": 12.3, "k_mesh": [3, 3, 1], "electron_barrier_with_HSE06_edges_eV": 1.04, "ceramic_HSE06_gap_on_its_mesh_eV": 4.18, "barrier_range_over_the_middle_atoms_eV": 0.35, "barrier_definition": "The bulk's HSE06 conduction edge, lined up on the electrostatic potential at the slab's middle atoms, less the slab's r²SCAN+rVV10 Fermi level. The range is the span of those atoms' line-ups. That span is between single sites of a thin, relaxed slab, and isn't the mean's error. In 173 test designs the innermost atoms alone moved the mean by at most about 0.25 eV.", "bulk_HSE06_and_r2SCAN_edges_seconds_on_16_CPUs": 34, "crystals": ["Nb₂O₅ is indexed in C2/c, with a = 12.775 Å, b = 4.868 Å, c = 5.549 Å, β = 105.1°, as DFT relaxed it. It started from the Crystallography Open Database's entry 1528678, which PET-MAD relaxed first."], "structure_relaxed_by_PET_MAD": {"cell_angstrom": [[6.449, 7.371, 0.0], [-7.221, 7.371, 0.0], [0.0, 0.0, 28.15]], "elements": ["O", "O", "O", "O", "O", "O", "O", "O", "Nb", "Nb", "Nb", "Nb", "O", "O", "O", "O", "Nb", "Nb", "Nb", "Nb", "O", "O", "O", "O", "O", "O", "O", "O", "O", "O", "O", "O", "O", "O", "O", "O", "Nb", "Nb", "Nb", "Nb", "O", "O", "O", "O", "Nb", "Nb", "Nb", "Nb", "O", "O", "O", "O", "O", "O", "O", "O", "O", "O", "O", "O", "O", "O", "O", "O", "Nb", "Nb", "Nb", "Nb", "O", "O", "O", "O", "Nb", "Nb", "Nb", "Nb", "O", "O", "O", "O", "O", "O", "O", "O", "Pt", "Pt", "Pt", "Pt", "Pt", "Pt", "Pt", "Pt", "Pt", "Pt", "Pt", "Pt", "Pt", "Pt", "Pt", "Pt", "Pt", "Pt", "Pt", "Pt", "Pt", "Pt", "Pt", "Pt", "Pt", "Pt", "Pt", "Pt", "Pt", "Pt", "Pt", "Pt", "Pt", "Pt", "Pt", "Pt", "Pt", "Pt", "Pt", "Pt", "Pt", "Pt", "Pt", "Pt", "Pt", "Pt", "Pt", "Pt", "Pt", "Pt", "Pt", "Pt"], "positions_angstrom": [[-4.644, 8.405, 5.5], [2.191, 8.405, 5.5], [-0.003, 7.089, 5.932], [-6.838, 7.089, 5.932], [0.567, 2.934, 6.226], [0.181, 10.305, 6.226], [-2.774, 10.184, 6.386], [-2.388, 2.813, 6.386], [-4.763, 10.003, 6.434], [2.073, 10.003, 6.434], [2.106, 6.618, 6.453], [-4.729, 6.618, 6.453], [2.406, 4.895, 5.97], [-4.43, 4.895, 5.97], [-1.462, 12.39, 7.196], [-1.076, 5.018, 7.196], [-1.288, 10.582, 7.415], [-0.902, 3.211, 7.415], [5.808, 6.946, 7.417], [-1.027, 6.946, 7.417], [3.912, 7.046, 7.075], [-2.923, 7.046, 7.075], [1.11, 6.429, 7.998], [-5.725, 6.429, 7.998], [-4.891, 9.398, 8.12], [1.944, 9.398, 8.12], [-0.643, 8.69, 8.31], [-0.257, 1.318, 8.31], [0.539, 3.811, 9.027], [0.153, 11.182, 9.027], [-2.437, 10.53, 9.089], [-2.051, 3.158, 9.089], [-1.478, 13.545, 9.51], [-1.092, 6.174, 9.51], [2.858, 5.498, 9.834], [-3.977, 5.498, 9.834], [0.945, 5.501, 9.843], [0.559, 12.872, 9.843], [1.108, 1.869, 9.9], [0.722, 9.241, 9.9], [-5.772, 7.511, 10.266], [1.063, 7.511, 10.266], [-2.896, 8.11, 10.394], [3.94, 8.11, 10.394], [4.29, 6.364, 10.749], [-2.541, 6.377, 10.756], [-2.751, 10.107, 10.787], [-2.385, 2.743, 10.791], [-4.671, 10.117, 10.797], [2.152, 10.081, 10.846], [-0.746, 9.462, 11.148], [-0.388, 2.119, 11.121], [0.552, 5.034, 11.562], [0.215, 12.443, 11.583], [-2.326, 11.792, 11.639], [-2.005, 4.435, 11.694], [5.585, 6.903, 12.354], [-1.214, 6.955, 12.336], [3.059, 6.091, 12.462], [-3.757, 6.332, 12.496], [-2.83, 9.305, 12.895], [4.035, 9.205, 12.932], [-5.712, 8.72, 12.982], [1.117, 8.594, 13.502], [-0.818, 8.628, 13.256], [-0.455, 1.26, 13.164], [-0.957, 12.338, 13.208], [-0.59, 5.014, 13.213], [-0.617, 10.597, 13.555], [-0.357, 3.263, 13.648], [-4.804, 11.025, 14.476], [2.317, 11.138, 13.882], [-4.315, 9.239, 14.03], [2.651, 9.339, 14.236], [2.822, 5.696, 14.187], [-4.031, 5.684, 14.146], [0.86, 5.836, 14.085], [0.45, 13.094, 14.219], [-2.504, 12.427, 14.442], [-2.027, 5.502, 14.53], [-1.335, 8.327, 14.948], [6.078, 8.095, 14.859], [-4.106, 7.555, 14.953], [3.257, 7.442, 14.853], [10.333, 14.517, 16.815], [5.866, 10.277, 16.807], [3.234, 9.922, 16.722], [7.645, 14.0, 16.832], [5.222, 12.823, 16.525], [2.602, 12.664, 16.942], [0.003, 12.144, 16.814], [7.112, 16.767, 16.865], [4.459, 16.474, 16.735], [1.827, 15.898, 16.707], [6.563, 7.536, 16.72], [3.812, 19.164, 16.56], [8.338, 11.336, 16.572], [5.503, 6.016, 18.713], [7.528, 9.383, 18.721], [4.875, 8.782, 18.78], [9.374, 12.756, 18.736], [6.79, 12.188, 18.648], [4.23, 11.59, 18.779], [1.594, 11.058, 18.79], [8.686, 15.605, 18.77], [6.053, 15.035, 18.709], [3.499, 14.535, 18.667], [0.894, 13.977, 18.677], [5.426, 17.953, 18.748], [2.88, 17.41, 18.639], [10.352, 14.49, 20.687], [5.828, 10.521, 20.687], [3.228, 9.954, 20.687], [7.753, 13.923, 20.687], [5.153, 13.356, 20.687], [2.554, 12.789, 20.687], [-0.045, 12.222, 20.687], [7.078, 16.758, 20.687], [4.479, 16.191, 20.687], [1.88, 15.624, 20.687], [6.502, 7.686, 20.687], [3.805, 19.026, 20.687], [8.427, 11.088, 20.687], [5.539, 5.985, 22.65], [7.464, 9.387, 22.65], [4.865, 8.82, 22.65], [9.39, 12.789, 22.65], [6.79, 12.222, 22.65], [4.191, 11.655, 22.65], [1.592, 11.088, 22.65], [8.715, 15.624, 22.65], [6.116, 15.057, 22.65], [3.517, 14.49, 22.65], [0.917, 13.923, 22.65], [5.442, 17.892, 22.65], [2.842, 17.325, 22.65]]}, "structure_relaxed_by_DFT": {"cell_angstrom": [[6.449, 7.371, 0.0], [-7.221, 7.371, 0.0], [0.0, 0.0, 28.15]], "elements": ["O", "O", "O", "O", "O", "O", "O", "O", "Nb", "Nb", "Nb", "Nb", "O", "O", "O", "O", "Nb", "Nb", "Nb", "Nb", "O", "O", "O", "O", "O", "O", "O", "O", "O", "O", "O", "O", "O", "O", "O", "O", "Nb", "Nb", "Nb", "Nb", "O", "O", "O", "O", "Nb", "Nb", "Nb", "Nb", "O", "O", "O", "O", "O", "O", "O", "O", "O", "O", "O", "O", "O", "O", "O", "O", "Nb", "Nb", "Nb", "Nb", "O", "O", "O", "O", "Nb", "Nb", "Nb", "Nb", "O", "O", "O", "O", "O", "O", "O", "O", "Pt", "Pt", "Pt", "Pt", "Pt", "Pt", "Pt", "Pt", "Pt", "Pt", "Pt", "Pt", "Pt", "Pt", "Pt", "Pt", "Pt", "Pt", "Pt", "Pt", "Pt", "Pt", "Pt", "Pt", "Pt", "Pt", "Pt", "Pt", "Pt", "Pt", "Pt", "Pt", "Pt", "Pt", "Pt", "Pt", "Pt", "Pt", "Pt", "Pt", "Pt", "Pt", "Pt", "Pt", "Pt", "Pt", "Pt", "Pt", "Pt", "Pt", "Pt", "Pt"], "positions_angstrom": [[-4.644, 8.405, 5.5], [2.191, 8.405, 5.5], [-0.003, 7.089, 5.932], [-6.838, 7.089, 5.932], [0.567, 2.934, 6.226], [0.181, 10.305, 6.226], [-2.774, 10.184, 6.386], [-2.388, 2.813, 6.386], [-4.763, 10.003, 6.434], [2.073, 10.003, 6.434], [2.106, 6.618, 6.453], [-4.729, 6.618, 6.453], [2.406, 4.895, 5.97], [-4.43, 4.895, 5.97], [-1.462, 12.39, 7.196], [-1.076, 5.018, 7.196], [-1.288, 10.582, 7.415], [-0.902, 3.211, 7.415], [5.808, 6.946, 7.417], [-1.027, 6.946, 7.417], [3.912, 7.046, 7.075], [-2.923, 7.046, 7.075], [1.11, 6.429, 7.998], [-5.725, 6.429, 7.998], [-4.891, 9.398, 8.12], [1.944, 9.398, 8.12], [-0.643, 8.69, 8.31], [-0.257, 1.318, 8.31], [0.539, 3.811, 9.027], [0.153, 11.182, 9.027], [-2.437, 10.53, 9.089], [-2.051, 3.158, 9.089], [-1.478, 13.545, 9.51], [-1.092, 6.174, 9.51], [2.858, 5.498, 9.834], [-3.977, 5.498, 9.834], [0.945, 5.501, 9.843], [0.559, 12.872, 9.843], [1.108, 1.869, 9.9], [0.722, 9.241, 9.9], [-5.772, 7.511, 10.266], [1.063, 7.511, 10.266], [-2.896, 8.11, 10.394], [3.94, 8.11, 10.394], [4.289, 6.369, 10.756], [-2.548, 6.383, 10.779], [-2.758, 10.116, 10.796], [-2.39, 2.753, 10.804], [-4.678, 10.129, 10.794], [2.143, 10.089, 10.84], [-0.744, 9.47, 11.13], [-0.388, 2.13, 11.098], [0.566, 5.031, 11.563], [0.222, 12.454, 11.578], [-2.324, 11.795, 11.614], [-1.996, 4.433, 11.677], [5.584, 6.9, 12.328], [-1.185, 6.946, 12.296], [3.035, 6.104, 12.41], [-3.739, 6.362, 12.482], [-2.83, 9.314, 12.843], [4.044, 9.23, 12.879], [-5.732, 8.737, 12.932], [1.102, 8.566, 13.473], [-0.804, 8.624, 13.222], [-0.468, 1.264, 13.141], [-0.955, 12.344, 13.214], [-0.576, 5.015, 13.224], [-0.62, 10.594, 13.538], [-0.351, 3.258, 13.65], [-4.762, 11.027, 14.438], [2.28, 11.144, 13.754], [-4.321, 9.234, 13.978], [2.637, 9.362, 14.198], [2.832, 5.699, 14.144], [-4.034, 5.658, 14.14], [0.865, 5.834, 14.101], [0.434, 13.104, 14.225], [-2.506, 12.466, 14.364], [-2.021, 5.521, 14.449], [-1.37, 8.309, 14.89], [6.06, 8.095, 14.826], [-4.126, 7.562, 14.901], [3.267, 7.458, 14.76], [10.337, 14.524, 16.754], [5.841, 10.41, 16.797], [3.24, 9.951, 16.603], [7.693, 13.962, 16.82], [5.205, 12.965, 16.537], [2.608, 12.599, 16.817], [0.011, 12.153, 16.781], [7.12, 16.761, 16.797], [4.457, 16.47, 16.687], [1.83, 15.933, 16.651], [6.569, 7.585, 16.695], [3.827, 19.174, 16.647], [8.366, 11.309, 16.591], [5.545, 6.021, 18.672], [7.499, 9.398, 18.658], [4.872, 8.794, 18.688], [9.398, 12.764, 18.69], [6.785, 12.213, 18.652], [4.218, 11.602, 18.716], [1.606, 11.051, 18.731], [8.704, 15.622, 18.701], [6.05, 15.044, 18.62], [3.519, 14.485, 18.559], [0.939, 13.969, 18.61], [5.442, 17.937, 18.696], [2.87, 17.364, 18.637], [10.358, 14.487, 20.59], [5.834, 10.518, 20.59], [3.235, 9.951, 20.59], [7.759, 13.92, 20.59], [5.16, 13.353, 20.59], [2.56, 12.786, 20.59], [-0.039, 12.219, 20.59], [7.085, 16.755, 20.59], [4.486, 16.188, 20.59], [1.886, 15.621, 20.59], [6.508, 7.683, 20.59], [3.811, 19.023, 20.59], [8.433, 11.085, 20.59], [5.546, 5.982, 22.553], [7.471, 9.384, 22.553], [4.872, 8.817, 22.553], [9.396, 12.786, 22.553], [6.797, 12.219, 22.553], [4.197, 11.652, 22.553], [1.598, 11.085, 22.553], [8.722, 15.621, 22.553], [6.122, 15.054, 22.553], [3.523, 14.487, 22.553], [0.924, 13.92, 22.553], [5.448, 17.889, 22.553], [2.849, 17.322, 22.553]]}, "run_times": ["search of a film's placings with PET-MAD (136 atoms): 119 s on 16 vCPUs (Intel Xeon).", "r²SCAN+rVV10 relaxation of a slab, 5 runs (52 to 136 atoms): 117 to 1,512 s each on 16 vCPUs (AMD EPYC, Intel Xeon).", "r²SCAN+rVV10 levels of a slab (136 atoms): 103 s on 16 vCPUs (AMD EPYC)."]}